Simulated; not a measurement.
{"formula": "ScPdSb", "space_group": "F-43m", "property": "doping limits", "method": {"name": "r²SCAN supercells of the charged native defects, at one k-point, corrected for their size, and set against HSE06's band edges", "program": "VASP 6.6.1, with our DFT code for the band edges and the permittivity, and pydefect 0.10.1 for the correction", "known_error": "Where two crystals' limits differed by 0.75 eV or more, the one with the lower value had reached the higher measured carrier density in 26 of 26 p-type pairs, mostly against three oxides, and 36 of 47 n-type ones, and in wide gaps the limits can be too hopeful by 0.7 eV or more."}, "notes": ["A limit is the Fermi level at which the first of these native defects costs nothing, and says nothing of whether a dopant dissolves or is shallow."], "caution": "The crystal's structure or ground state is in some doubt; see the notes after the results.", "values": {"host_band_gap_eV": 0.47, "p_type_limit_above_valence_band_eV": -1.35, "n_type_limit_below_conduction_band_eV": -0.54, "growth_for_these_limits": "the best for each doping"}, "structure": {"cell": {"a": 6.342}, "sites": [["Sc", "4a", 0, 0, 0], ["Pd", "4c", 0.25, 0.25, 0.25], ["Sb", "4b", 0.5, 0.5, 0.5]], "relaxed_in": "r²SCAN", "starting_structure": "a calculated one from the Materials Project"}, "ground_state": {"method": "r²SCAN", "program": "our DFT code", "energy_above_hull_meV_per_atom": 0, "magnetic_order": "none"}, "notes_on_the_results": {"notes": ["The limits are from vacancies of Sc, Pd and Sb; interstitial Sc, Pd and Sb; the antisites Sc on Pd, Sc on Sb, Pd on Sc, Pd on Sb, Sb on Sc and Sb on Pd. Net charges are in brackets, with any spin. The elements' usual charges are no guide here, so each is taken with its electrons paired at growing charges of both signs, up to one that is too great for it, and beyond 4 only as far as its ions' full charges lead. One that involves only Sc keeps its usual charge, though. Unpaired electrons are tried where one of those states has a level for them. A listed state needn't be the defect's stable one anywhere in the gap, and at a high charge may include carriers that the host traps beside it. A defect that rebuilds its bonds in a way that wasn't calculated may cost less, which would make a limit too hopeful. The supercell has 48 atoms, and its images lie 11.0 Å apart. There, at one mean-value k-point, away from Γ, VASP relaxed 118 defect structures with PBEsol, and then, with r²SCAN, each defect's best at each charge that it held. A relaxation stops, often at its first step in the second functional, once it is predicted to gain under 4 meV more in the first or 8 meV in the second, and that gain is counted. One that runs out of steps may have up to 50 meV left. The size correction (after Kumagai and Oba) uses a static permittivity of 19.4.", "Aligned by the mean electrostatic potential, HSE06's valence-band top lies 0.02 eV below r²SCAN's, and its conduction-band bottom 0.10 eV above r²SCAN's, whose gap is 0.34 eV with the supercell's settings. These values leave out spin–orbit coupling, which narrows the ground state's gap by 0.06 eV. The chemical potentials are bounded by the crystal's competing phases, calculated in our DFT code with r²SCAN at 0 K. Any lower form of its own formula is ignored.", "p-type limit: −1.35 eV, counted from the valence-band top into the gap, and so inside the band. Only with the Fermi level there would Pd on Sc (3+) and interstitial Sc (3+) cost nothing. This is in the growth that favours p-type doping most, with chemical potentials, counted from the elements at 0 K, of −2.45 eV for Sc, −0.98 eV for Pd and 0.00 eV for Sb, in equilibrium with elemental Sb.", "In that growth, with the Fermi level at the valence-band top, the formation energies, in the order in which the donors would pin it, are 4.04 eV for Pd on Sc (3+), 4.04 eV for interstitial Sc (3+), 5.54 eV for Sb on Pd (4+, spin 1/2), 3.25 eV for Pd on Sc (2+, spin 1/2), 4.92 eV for interstitial Sb (3+), 4.92 eV for Sb on Pd (3+), 7.51 eV for Sc on Sb (4+), 6.41 eV for Sc on Pd (3+), 4.42 eV for Sb on Pd (2+, spin 1/2), 6.64 eV for Sc on Sb (3+, spin 1/2), 4.79 eV for interstitial Sb (2+, spin 1/2), 2.61 eV for Pd on Sc (+), 5.84 eV for Sc on Pd (2+, spin 1/2), 6.11 eV for Sc on Sb (2+, spin 1), 3.78 eV for Pd on Sb (+), 4.20 eV for Sb on Pd (+), 4.47 eV for interstitial Sb (+), 4.52 eV for the Sb vacancy (+), 5.43 eV for Sc on Pd (+, spin 1) and 5.70 eV for Sc on Sb (+, spin 3/2). Where a defect costs more at a greater charge, by these energies it never takes that charge with the Fermi level in the gap. Pd on Sc (3+) has 3 Sb at 2.65 Å and 3 Pd at 2.70 Å, where Sc had 4 Pd at 2.75 Å and 6 Sb at 3.17 Å (of which 1 Pd is now 4.13 Å away and 3 Sb are now 4.12 Å away), and lies 1.4 Å off the site.", "n-type limit: −0.54 eV, counted from the conduction-band bottom into the gap, and so inside the band. Only with the Fermi level there would the Sc vacancy (3−) and the Pd vacancy (−, spin 1/2) cost nothing. This is in the growth that favours n-type doping most, with chemical potentials, counted from the elements at 0 K, of −0.72 eV for Sc, −1.10 eV for Pd and −1.61 eV for Sb, in equilibrium with solid ScPd from the Materials Project.", "In that growth, with the Fermi level at the conduction-band bottom, the formation energies, in the order in which the acceptors would pin it, are 1.63 eV for the Sc vacancy (3−), 0.54 eV for the Pd vacancy (−, spin 1/2), 2.33 eV for Pd on Sb (4−, spin 1/2), 1.95 eV for Pd on Sb (3−, spin 1), 1.46 eV for Sc on Sb (2−), 1.58 eV for Pd on Sb (2−, spin 3/2), 2.67 eV for Pd on Sc (3−), 2.09 eV for the Sc vacancy (2−, spin 1/2), 2.90 eV for the Sb vacancy (2−, spin 3/2), 2.98 eV for Pd on Sc (2−, spin 1/2), 4.48 eV for Sc on Pd (3−), 1.85 eV for Pd on Sb (−, spin 1), 1.88 eV for Sc on Sb (−, spin 1/2), 2.89 eV for the Sb vacancy (−, spin 1), 3.47 eV for Pd on Sc (−, spin 1), 4.21 eV for Sc on Pd (−), 5.44 eV for Sb on Pd (−) and 6.12 eV for interstitial Sb (−). Where a defect costs more at a greater charge, by these energies it never takes that charge with the Fermi level in the gap. Around the Sc vacancy (3−), its 4 nearest Pd (at first 2.75 Å away) move about 0.1 Å outwards, and its 6 nearest Sb (at first 3.17 Å away) move about 0.05 Å inwards.", "The Pd vacancy (2+), the Pd vacancy (+), the Sb vacancy (3+), the Sb vacancy (2+), interstitial Pd (2+), interstitial Pd (+), Sc on Sb (6+), Sc on Sb (5+), Pd on Sb (3+), Pd on Sb (2+), Sb on Sc (2+) and Sb on Sc (+) are left out, since each doesn't hold that charge here, and takes electrons from the valence band or from distant atoms. The Pd vacancy (2−), the Sb vacancy (3−), interstitial Pd (2−), interstitial Pd (−), interstitial Sb (3−), interstitial Sb (2−), Sc on Pd (2−), Sc on Sb (4−), Sc on Sb (3−), Sb on Sc (2−), Sb on Sc (−), Sb on Pd (3−) and Sb on Pd (2−) are left out, since each doesn't hold that charge here, and gives electrons to the conduction band or to distant atoms. Whether a defect holds a charge was tested only in PBEsol or r²SCAN, so a state that is left out might be held with the Fermi level between r²SCAN's band edge and HSE06's. The n-type limit lies beyond r²SCAN's own band edge, so such a state could pin the Fermi level sooner. A hole or an electron in a wide orbital that is made of a band's own states is taken to move with that band's edge from r²SCAN to HSE06. The formation energies above include that change, which is 0.10 eV for interstitial Sb (2+, spin 1/2), 0.05 eV for Sc on Sb (2+, spin 1), 0.14 eV for Sc on Sb (4+), 0.07 eV for Sc on Sb (3+, spin 1/2), 0.02 eV for Sc on Sb (+, spin 3/2), 0.09 eV for Pd on Sc (+), 0.14 eV for Pd on Sc (3+), 0.12 eV for Pd on Sc (2+, spin 1/2), 0.02 eV for Sb on Pd (4+, spin 1/2), 0.02 eV for the Sc vacancy (2−, spin 1/2), 0.10 eV for the Pd vacancy (−, spin 1/2), 0.10 eV for the Sb vacancy (−, spin 1), 0.20 eV for the Sb vacancy (2−, spin 3/2), 0.40 eV for Sc on Pd (−), 0.59 eV for Sc on Pd (3−), 0.10 eV for Sc on Sb (−, spin 1/2), 0.05 eV for Pd on Sc (−, spin 1), 0.02 eV for Pd on Sc (2−, spin 1/2), 0.30 eV for Pd on Sb (3−, spin 1) and 0.49 eV for Pd on Sb (4−, spin 1/2). Far inside a band, a charge state that wasn't calculated can form first. So may one that the defect doesn't hold at the band's edge. Such a limit can therefore be too hopeful, by up to about 1 eV.", "The remaining notes are on the crystal's structure and ground state.", "Without spin–orbit coupling, a narrow gap in r²SCAN of a compound of Sb, Te, Hg or Tl can be too wide as well as too narrow."]}, "run_times": {"this_property": ["Our DFT code, r²SCAN single point (3 atoms, 5×5×5 k-mesh): 5 s on 4 vCPUs (AMD EPYC).", "Our DFT code, HSE06 single point with band energies (3 atoms, 6×6×6 k-mesh, bands at 1 k-point): 17 s on 16 vCPUs (AMD EPYC).", "Our DFT code, r²SCAN single point with band energies (3 atoms, 7×7×7 k-mesh, bands at 4 k-points): 6 s on 4 vCPUs (AMD EPYC).", "Our DFT code, r²SCAN DFPT Γ-point phonons, permittivity and Born charges with their ground state (3 atoms, 7×7×7 k-mesh, further k-points of its own for the field's response): 25 s on 4 vCPUs (AMD EPYC).", "pydefect, finite-size charge corrections, 169 runs: 1 to 3 s each on 4 vCPUs, summing to 6.1 min.", "Its runs, timed or not, include those on the perfect crystal, and any on an element, but not those behind its hull of competing phases."]}}